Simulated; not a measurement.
{"formula": "CrB2", "space_group": "P6/mmm", "property": "sound speeds, the Debye temperature, and rough estimates of the thermal conductivity", "method": {"name": "Christoffel's equation for sound, starting from the crystal as relaxed in r²SCAN+D3", "program": "dft", "run_in": "r²SCAN+D3", "by_quantity": ["Debye temperature, longitudinal speed of sound, transverse speed of sound: r²SCAN+D3, from the elastic constants"], "in_general": "The elastic constants, from strained cells in the ground state's own method, give the speeds and the Debye temperature. Cahill's model gives the conductivity of a glass, and Slack's formula a rough one for the crystal, with no scattering calculated and the anharmonicity guessed from Poisson's ratio. In our test on 51 measured crystals, with r²SCAN's elastic constants, Slack's was typically off by a factor of 2.6, either way. The ground state's own program gives the stresses. Our own scripts fit the elastic constants to them, and apply the published formulas."}, "values": {"longitudinal_sound_speed_of_a_polycrystal_in_km/s": 9.83, "shear_sound_speed_of_a_polycrystal_in_km/s": 6.25, "Debye_mean_of_the_sound_speeds_in_km/s": 6.8, "highest_sound_speed_in_any_direction_in_km/s": 10.96, "lowest_sound_speed_in_any_direction_in_km/s": 5.45, "acoustic_impedance_of_a_polycrystal_in_MRayl": 52.0, "Debye_temperature_from_the_elastic_constants_in_K": 1025, "least_lattice_thermal_conductivity_at_300_K_by_Cahill's_model_in_W/(m_K)": 1.88, "lattice_thermal_conductivity_at_300_K_by_Slack's_formula_in_W/(m_K)": null}, "structure": {"cell": {"a": 2.953, "c": 3.061}, "sites": [["Cr", "1a", 0, 0, 0], ["B", "2d", "1/3", "2/3", 0.5]], "relaxed_in": "r²SCAN+D3", "starting_structure": "a measured one from the Crystallography Open Database"}, "notes_on_the_results": {"notes": ["Sound, from the elastic constants by the DFT code's r²SCAN+D3: in a polycrystal 9.83 km/s lengthwise and 6.25 in shear, from a bulk modulus of 236 GPa, a shear modulus of 207 GPa and a density of 5.29 g/cm³. Its acoustic impedance is 52.0 MRayl.", "The three waves' speeds in km/s are 10.96, 7.16 and 5.45 along a; 8.87, 5.45 and 5.45 along c. Over all directions they range from 5.45 to 10.96.", "Debye temperature: 1025 K, from a mean speed of 6.80 km/s, which is over the single crystal's directions and weights the slowest waves most.", "Cahill's model gives 1.88 W/(m K) at 300 K for the conductivity that its lattice would have as a glass, which is roughly the least that it could have.", "In r²SCAN+D3 it is a metal, whose electrons carry and scatter heat, so Slack's estimate is left out."]}, "run_times": {"this_calculation": ["r²SCAN+D3 relaxation in a fixed cell for the elastic constants, 7 runs (6 atoms, 6,578 k-points, spin-polarised): from 67 s to 2.4 min (both of those: 3 steps) on 16 vCPUs (AMD EPYC), summing to 13 min."]}}